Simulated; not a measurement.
{"formula": "Na2LiI3", "space_group": "Immm", "property": "refractive index and optical absorption", "method": {"name": "r²SCAN with spin–orbit coupling, by independent particles, with the shift that would give HSE06's gap without the coupling, and without excitons, local fields or phonons", "program": "dft", "known_error": "In our tests it missed 15 measured gaps of compounds of Tl, Pb or Bi by 0.4 eV on average, mostly too low, and eight refractive indices were 4% too high."}, "notes": ["Each transition is smeared by 0.1 eV, which limits how well an onset is placed.", "The onsets rest on HSE06's gap, which is too narrow in such halides, and leave out excitons, which lower a real edge and so take back part of that error. In our tests on five, that gap lay from 1.5 eV under the measured edge of absorption to 0.3 above it.", "The remaining notes are on the crystal's structure and ground state.", "The gap of a halide in r²SCAN+rVV10 is typically 25 to 35% too narrow, by our tests.", "With spin–orbit coupling a gap in r²SCAN+rVV10 is usually too narrow, so it needn't be nearer the real one than the gap without."], "structure": {"cell": {"a": 4.401, "b": 6.295, "c": 13.296}, "sites": [["Na", "4i", 0, 0, 0.3311], ["Li", "2a", 0, 0, 0], ["I", "2d", 0.5, 0, 0.5], ["I", "4j", 0.5, 0, 0.1569]], "relaxed_in": "r²SCAN+rVV10", "starting_structure": "a calculated one from the Alexandria database"}, "values": {"refractive_index_at_long_wavelengths": 1.9, "electronic_permittivity": 3.61, "refractive_index_at_589_nm": 1.95, "birefringence_at_long_wavelengths": 0.001, "birefringence_at_589_nm": 0.002, "abbe_number": 24, "onset_of_direct_absorption_at_1_per_μm_eV": 4.59, "onset_above_band_gap_eV": 0.05, "onset_of_direct_absorption_at_10_per_μm_eV": 5.6, "direct_absorption_at_589_nm_per_μm": 0, "efficiency_of_an_ideal_solar_cell_0.5_μm_thick_by_direct_absorption_percent": 0.0}, "ground_state": {"method": "r²SCAN+rVV10", "program": "dft", "energy_above_hull_meV_per_atom": 10, "magnetic_order": "none"}, "notes_on_the_results": {"notes": ["Every transition is moved up by 0.21 eV, which without the coupling would make the least direct gap 4.88 eV, as in HSE06. The coupling narrows r²SCAN's least direct gap by 0.33 eV, to 4.34 eV, which the shift makes 4.55 eV. It narrows r²SCAN's band gap by 0.33 eV, and the same change turns the 4.88 eV in HSE06 into 4.55 eV.", "The polarisations' onsets lie close together: their spread, from where one reaches 1 per μm to where all do, is 0.03 eV.", "Up to 12 eV, the mean ε₂, smoothed by 0.1 eV, has peaks of 9.2 at 6.8 eV and 7.1 at 8.3 eV.", "Without the coupling, by the same functional and shift, absorption would reach 1 per μm at 4.90 eV, which is 0.02 eV above its band gap of 4.88 eV; the index at 589 nm would be 1.95; the Abbe number would be 25.0; a film's efficiency would be 0.0%."]}, "run_times": {"this_property": ["r²SCAN single point, 2 runs (6 atoms): 4 s (48 k-points) and 9 s (192 k-points) on 4 vCPUs (Intel Xeon).", "r²SCAN single point with band energies, 2 runs (6 atoms, 48 k-points): 4 s (bands at 4 k-points) and 14 s (bands at 78 k-points) on 4 vCPUs (Intel Xeon).", "HSE06 single point with band energies (6 atoms, 36 k-points, bands at 4 k-points): 10 s on 16 vCPUs (Intel Xeon).", "r²SCAN+SOC single point with band energies (6 atoms, 48 k-points, with a search for the band edges over many further k-points): 9 s on 16 vCPUs (Intel Xeon).", "r²SCAN+SOC single point with independent-particle optics (6 atoms, 72 k-points, 4,608-point k-mesh for the optics, 138 bands): 4.8 min on 16 vCPUs (Intel Xeon).", "r²SCAN single point with independent-particle optics (6 atoms, 72 k-points, 4,608-point k-mesh for the optics, 69 bands): 29 s on 16 vCPUs (Intel Xeon).", "r²SCAN single point with independent-particle optics (6 atoms, 120 k-points, 60-point k-mesh for the optics, 69 bands, k·p interpolation between the k-points): 44 s on 4 vCPUs (Intel Xeon).", "Together these used 95 vCPU-minutes."]}}